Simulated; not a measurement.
{"formula": "Ca3Ir4Ge4", "space_group": "I-43m", "property": "Raman spectrum", "method": {"name": "harmonic modes at Γ, from force constants by perturbation theory in r²SCAN", "program": "The DFT code, with our own scripts for the modes and their symmetries", "known_error": "In our tests on 8 metals, half of 23 measured Raman lines were met within 2.1%, but three were 13 to 15% off."}, "notes": ["Only a few kinds of bond are examined in naming a mode's motion, so it may also stretch others.", "The lines' areas aren't calculated.", "The k-points can move a metal's low modes far: in our tests a denser mesh raised one by half in one metal, and made a large imaginary one real in another.", "The values leave out spin–orbit coupling."], "caution": "Some of these results are doubtful; see the notes after them.", "values": {"lines_allowed_by_symmetry": 9, "strongest_line_cm-1": null, "strongest_line_percent_of_area": null, "strongest_line_efficiency_1e-9_per_cm_per_sr": null, "total_efficiency_1e-9_per_cm_per_sr": null, "lines": [{"frequency_cm-1": 75, "symmetry": "T2", "kinetic_energy_and_motion": "Ca 88%"}, {"frequency_cm-1": 111, "symmetry": "E", "kinetic_energy_and_motion": "Ir 64%, Ge 36%"}, {"frequency_cm-1": 113, "symmetry": "A1", "kinetic_energy_and_motion": "Ir 82%, Ge 18%"}, {"frequency_cm-1": 137, "symmetry": "T2", "kinetic_energy_and_motion": "Ge 62%, Ca 22%, Ir 15%"}, {"frequency_cm-1": 162, "symmetry": "T2", "kinetic_energy_and_motion": "Ir 97%"}, {"frequency_cm-1": 169, "symmetry": "E", "kinetic_energy_and_motion": "Ge 64%, Ir 36%; stretches Ir–Ge"}, {"frequency_cm-1": 234, "symmetry": "T2", "kinetic_energy_and_motion": "Ca 77%, Ge 21%"}, {"frequency_cm-1": 301, "symmetry": "T2", "kinetic_energy_and_motion": "Ge 89%; stretches Ir–Ge"}, {"frequency_cm-1": 306, "symmetry": "A1", "kinetic_energy_and_motion": "Ge 82%, Ir 18%; stretches Ir–Ge"}], "optical_modes_by_where_symmetry_allows_them": {"Raman": "2A1 + 2E", "Raman and infrared": "5T2", "neither Raman nor infrared": "3T1"}}, "structure": {"cell": {"a": 7.582}, "sites": [["Ca", "6b", 0, 0.5, 0.5], ["Ir", "8c", 0.1345, 0.1345, 0.1345], ["Ge", "8c", 0.3131, 0.3131, 0.3131]], "relaxed_in": "r²SCAN", "starting_structure": "a calculated one from the Materials Project"}, "ground_state": {"method": "r²SCAN", "program": "dft", "energy_above_hull_meV_per_atom": 0, "magnetic_order": "none"}, "notes_on_the_results": {"notes": ["In r²SCAN the crystal has no gap, so any laser would be in resonance.", "A separate calculation of its harmonic spectrum, by frozen waves, found no imaginary mode at its own wavevectors."]}, "run_times": {"this_property": ["r²SCAN DFPT Γ-point phonons with their ground state (11 atoms, 8×8×8 k-mesh): 6.8 min on 16 vCPUs (AMD EPYC)."]}}